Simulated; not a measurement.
{"formula": "Mg2Ni2AuZn5", "space_group": "P4/mbm", "property": "optical response and colour of a metal", "method": {"name": "r²SCAN", "program": "dft", "known_error": "In our tests on 21 metals, its reflectance near 633 nm missed the measured one by 4 percentage points in the median, but by 19 to 28 in copper, TiN and AuAl₂, and in an earlier test by 38 in VN."}, "notes": ["The spectrum is that of independent particles, without local fields or spin–orbit coupling. The free electrons' damping isn't calculated, but taken as 0.1 eV. The transitions between bands are smeared by 0.1 eV, and their lifetimes, which would smooth peaks and dips, are left out.", "A reflectance is a flat surface's at normal incidence, and the colour is that of its mirror reflection in daylight. They and ε are means over polarisations. The film is free-standing and has that mean ε, and the sunlight is AM1.5G. The sphere is far smaller than the wavelength, and a value for a range is a mean over photon energy. The dip is the lowest clear local minimum from 390 to 750 nm, and its place is only rough.", "The lowest plasmon is taken as the first energy at which ε₁ rises through zero with an ε₂ under 2, or under 5 if that zero is sharp. The strongest peak of energy loss can lie far higher. Over 8 eV ε₁ often grazes zero, so the plasmon can be many eV wide, and another zero could have counted. Its energy hasn't been tested against measurement."], "values": {"unscreened_plasma_energy_of_free_electrons_eV": 5.57, "least_unscreened_plasma_energy_over_polarisations_eV": 5.18, "polarisation_of_plasmon_and_onset": "along c", "lowest_plasmon_eV": 13.1, "interband_onset_eV": null, "reflectance_percent": {"450 nm": 61, "550 nm": 61, "633 nm": 67, "650 nm": 69}, "permittivity_at_633_nm": {"ε1": -11, "ε2": 16}, "dip_in_reflectance": {"wavelength_nm": 520, "reflectance_percent": 59}, "interband_ε2": {"0.5 eV": 85, "0.75 eV": 69, "1 eV": 42, "1.25 eV": 32, "1.5 eV": 24, "2 eV": 15, "3 eV": 14, "5 eV": 3.9}, "plasmonic_quality_−ε1/ε2_at_633_nm": 0.7, "colour_CIELAB": {"L*": 83, "a*": 4, "b*": 0, "C*": 4}, "sunlight_absorbed_by_an_opaque_piece_percent": 29, "daylight_through_a_10_nm_film_percent": 25, "width_of_hyperbolic_range_eV": 0.0, "absorption_of_a_small_sphere_in_water_um2_per_um3": {"400 to 700 nm": 15, "700 to 1350 nm": 3.4}, "mean_interband_ε2_from_800_to_2500_nm": 48}, "structure": {"cell": {"a": 8.732, "c": 3.848}, "sites": [["Mg", "4g", 0.1752, 0.6752, 0], ["Ni", "4g", 0.3833, 0.8833, 0], ["Au", "2a", 0, 0, 0], ["Zn", "2c", 0, 0.5, 0.5], ["Zn", "8j", 0.073, 0.2076, 0.5]], "relaxed_in": "r²SCAN", "starting_structure": "a calculated one from the Alexandria database"}, "ground_state": {"method": "r²SCAN", "program": "dft", "energy_above_hull_meV_per_atom": 97, "magnetic_order": "none"}, "notes_on_the_results": {"notes": ["The free electrons' plasma energy is 5.57 eV (5.2 across c and 6.3 along c). The plasmon is given for light polarised along c, where the crystal conducts best. With the transitions between bands, the lowest plasmon lies at 13.10 eV, where that polarisation's ε₁ rises through zero and ε₂, with the free electrons' part, is 1.0.", "For light polarised along c, the ε₂ of the transitions between bands is already over 1 at 0.3 eV, the lowest energy that is looked at, so no onset is given. A clear window, in which it stays under 1 just above the plasmon, is looked for only where the plasmon lies under 5 eV.", "At 633 nm, depending on the polarisation, it reflects 66% across c and 69% along c, a contrast of 3 points.", "The absorption of a small sphere of it in water has no strong, clear peak between 0.5 and 5 eV, but rises to 135 μm² per μm³ by 5 eV. The sphere's plasmon needs ε₁ near −3.5 and a small ε₂."]}, "run_times": {"this_property": ["r²SCAN single point with independent-particle optics (20 atoms, 275 k-points, 248 bands, k·p interpolation between the k-points): 6.3 min on 4 vCPUs (Intel Xeon)."]}}